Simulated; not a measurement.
{"formula": "LaYPd6", "space_group": "P4/mmm", "property": "optical response and colour of a metal", "method": {"name": "r²SCAN", "program": "dft", "known_error": "In our tests on 21 metals, its reflectance near 633 nm missed the measured one by 4 percentage points in the median, but by 19 to 28 in copper, TiN and AuAl₂, and in an earlier test by 38 in VN."}, "notes": ["The spectrum is that of independent particles, without local fields or spin–orbit coupling. The free electrons' damping isn't calculated, but taken as 0.1 eV. The transitions between bands are smeared by 0.1 eV, and their lifetimes, which would smooth peaks and dips, are left out.", "A reflectance is a flat surface's at normal incidence, and the colour is that of its mirror reflection in daylight. They and ε are means over polarisations. The film is free-standing and has that mean ε, and the sunlight is AM1.5G. The sphere is far smaller than the wavelength, and a value for a range is a mean over photon energy.", "r²SCAN misplaces the f levels of La, so the transitions from or to them are unreliable.", "The lowest plasmon is taken as the first energy at which ε₁ rises through zero with an ε₂ under 2, or under 5 if that zero is sharp. The strongest peak of energy loss can lie far higher."], "structure": {"cell": {"a": 4.155, "c": 8.27}, "sites": [["La", "1a", 0, 0, 0], ["Y", "1b", 0, 0, 0.5], ["Pd", "1c", 0.5, 0.5, 0], ["Pd", "1d", 0.5, 0.5, 0.5], ["Pd", "4i", 0, 0.5, 0.257]], "relaxed_in": "r²SCAN", "starting_structure": "a calculated one from the Alexandria database"}, "values": {"unscreened_plasma_energy_of_free_electrons_eV": 4.27, "polarisation_of_plasmon_and_onset": "none, as they are those of the mean ε", "lowest_plasmon_eV": 1.04, "interband_onset_eV": null, "width_of_clear_window_above_plasmon_eV": 0.0, "reflectance_percent": {"450 nm": 53, "550 nm": 49, "633 nm": 47, "650 nm": 47}, "permittivity_at_633_nm": {"ε1": 17, "ε2": 18}, "interband_ε2": {"0.5 eV": 12, "0.75 eV": 2.5, "1 eV": 1.2, "1.25 eV": 0.91, "1.5 eV": 3.8, "2 eV": 17, "3 eV": 21, "5 eV": 11}, "colour_CIELAB": {"L*": 76, "a*": 0, "b*": -4, "C*": 4}, "sunlight_absorbed_by_an_opaque_piece_percent": 52, "daylight_through_a_10_nm_film_percent": 20, "width_of_hyperbolic_range_eV": 0.0, "absorption_of_a_small_sphere_in_water_um2_per_um3": {"400 to 700 nm": 8.7, "700 to 1350 nm": 6.0}, "mean_interband_ε2_from_800_to_2500_nm": 2.7}, "ground_state": {"method": "r²SCAN", "program": "dft", "energy_above_hull_meV_per_atom": 1, "magnetic_order": "none"}, "notes_on_the_results": {"notes": ["With the transitions between bands, the lowest plasmon lies at 1.04 eV, where the mean ε₁ rises through zero and ε₂, with the free electrons' part, is 2.7. With such a loss a zero counts only if its width is under a fifth of its energy, and this one's width is 0.12 eV, which depends on the assumed damping. By axis, the lowest plasmons are: 1.03 eV across c and 1.04 eV along c.", "Up to 8 eV, the mean ε₂ of the transitions between bands has a local peak of 24 at 2.7 eV. It is already over 1 at 0.3 eV, the lowest energy that is looked at, so no onset is given. But it falls under 1 higher up. Counting only energies below 5 eV, it stays there longest from 1.09 eV, and that stretch ends at 1.31 eV. It is over 1 at the plasmon, so no clear window, in which it would stay under 1, opens there.", "Between 0.5 and 5 eV, a small sphere of it in water absorbs with its most prominent peak at 0.97 eV, where its cross-section for each volume is 32 μm² per μm³ and ε is −3.7 + 3.2i for the polarisation that absorbs most. By 5 eV that cross-section has risen further, to 47. The sphere's plasmon needs ε₁ near −3.5 and a small ε₂.", "From 2.79 eV to 3.04 eV, ε₁ is negative for one polarisation and positive for another, and that is the widest of several such stretches. But to count as hyperbolic it has to be larger in size than ε₂ in both, and no such range is 0.05 eV wide. Within that stretch it comes nearest at 2.96 eV, where ε is 2.1 + 23i across c and −0.66 + 19i along c."]}, "run_times": {"this_property": ["r²SCAN single point with independent-particle optics (8 atoms, 432 k-points, 156 bands, k·p interpolation between the k-points): 2.1 min on 4 vCPUs (AMD EPYC)."]}}